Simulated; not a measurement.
{"formula": "ScNi3Si2", "space_group": "P6/mmm", "property": "plasma frequency and Fermi velocity", "method": {"name": "r²SCAN", "program": "The DFT code and BoltzTraP2 26.3.1", "known_error": "In our tests on 28 metals, its plasma frequencies missed the measured ones by 13% in the median and were mostly too high, most of all in the magnets Fe and FeSn, at 1.7 and 2.6 times the measured."}, "notes": ["BoltzTraP2 interpolated the bands from 1330 irreducible k-points. The sums over the Fermi surface are at 300 K, without spin–orbit coupling. The plasma frequency is Drude's, unscreened. All electrons are taken to have one mean free path λ, which isn't calculated. Correlations that make electrons heavier are left out.", "These are the figures of the magnetic order that is given, and can change much with that order."], "caution": "The crystal's structure or ground state is in some doubt; see the notes after the results.", "structure": {"cell": {"a": 4.962, "c": 3.617}, "sites": [["Sc", "1a", 0, 0, 0], ["Ni", "3g", 0.5, 0, 0.5], ["Si", "2c", "1/3", "2/3", 0]], "relaxed_in": "r²SCAN", "starting_structure": "a calculated one from the Alexandria database"}, "values": {"plasma_frequency_eV": 4.52, "rms_fermi_velocity_1e5_m_per_s": 4.05, "resistivity_times_mean_free_path_1e-16_ohm_m2": 11.7, "lowest_plasma_frequency_eV": 3.25, "highest_plasma_frequency_eV": 6.34, "resistivity_times_mean_free_path_along_best_axis_1e-16_ohm_m2": 7.23, "resistivity_times_mean_free_path_along_worst_axis_1e-16_ohm_m2": 16.9, "spin_polarisation_of_current_percent": -7}, "ground_state": {"method": "r²SCAN", "program": "dft", "energy_above_hull_meV_per_atom": 52, "magnetic_order": "ferromagnetic"}, "notes_on_the_results": {"notes": ["The plasma frequency is 3.25 eV in the ab plane and 6.34 along c, with a root mean square of 4.52.", "The resistivity times λ is 16.9 × 10⁻¹⁶ Ω m² in the ab plane and 7.23 along c, with a harmonic mean of 11.7.", "The mean plasma frequency is 3.08 eV for the majority spin and 3.31 eV for the minority spin, which add in squares. In these sums the two spins have 0.36 and 0.25 states per eV and atom, with root-mean-square velocities of 3.61 and 4.62 × 10⁵ m/s. With one relaxation time, the current's spin polarisation is 7%, in favour of the minority spin.", "The remaining notes are on the crystal's structure and ground state.", "Another structure of this formula, one from Alexandria in space group C2/m, lies 46 meV per atom below the crystal.", "DFT often gives a metal weak moments that the real one lacks, so this one's may not be real."]}, "run_times": {"this_property": ["r²SCAN single point with band energies (6 atoms, 1,400 k-points, bands at 98 k-points, spin-polarised): 15 s on 4 vCPUs (AMD EPYC).", "r²SCAN single point with band energies, 7 runs (6 atoms, 1,400 k-points, spin-polarised): from 7 s (bands at 210 k-points) to 16 s (bands at 665 k-points) on 16 vCPUs, summing to 85 s.", "BoltzTraP2, band interpolation and Boltzmann transport, 4 runs (6 atoms, 8 bands): from 9 s (98 irreducible k-points) to 21 s (1,330 irreducible k-points) on 4 vCPUs (Intel Xeon), summing to 48 s.", "Together these used 27 vCPU-minutes."]}}